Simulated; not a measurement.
{"formula": "AuCl3", "space_group": "P2_1/c", "property": "relaxed structure and ground state", "method": {"name": "PBEsol", "program": "dft", "in_general": "The crystal is relaxed with density functional theory in a plane-wave PAW code, using PBEsol, a GGA functional, with spin. DFT starts from a learned potential's guess (PET-MAD or PET-OMat) where that lies near the starting structure, and from the starting structure too where the guess goes far. A few collinear magnetic orders are tried wherever a moment survives, and the relaxation keeps the starting symmetry unless such an order lowers it. All this is at 0 K, for perfectly ordered crystals, without zero-point energy, spin–orbit coupling, a Hubbard U or long-range dispersion forces."}, "values": {"volume_Å3_per_atom": 27.57, "density_g_per_cm3": 4.57, "formation_energy_eV_per_atom": -0.328, "band_gap_eV": 1.23, "least_direct_gap_eV": 1.28, "magnetic_order": "none"}, "structure": {"cell": {"a": 6.508, "b": 11.126, "c": 6.778, "beta": 116.01}, "sites": [["Au", "4e", 0.0461, 0.0878, 0.2252], ["Cl", "4e", 0.1827, 0.658, 0.1286], ["Cl", "4e", 0.2638, 0.0066, 0.0604], ["Cl", "4e", 0.354, 0.1749, 0.4937]], "relaxed_in": "PBEsol", "starting_structure": "a measured one from the Crystallography Open Database", "before_relaxation": {"space_group": "P2_1/c", "cell": {"a": 6.57, "b": 11.04, "c": 6.44, "beta": 113.3}, "sites": [["Au", "4e", 0.0415, 0.0868, 0.2337], ["Cl", "4e", 0.18, 0.662, 0.105], ["Cl", "4e", 0.258, 0.003, 0.059], ["Cl", "4e", 0.335, 0.169, 0.509]]}}, "measured": ["Measured at an unlisted temperature: a = 6.570 Å, b = 11.040 Å, c = 6.440 Å and β = 113.30° (Clark et al., Acta Crystallographica, 1958; COD 2310075). The relaxed volume is 2.8% larger. In the measured cell, the relaxed fractional coordinates put every atom within 0.20 Å of its measured place."], "notes_on_the_results": {"notes": ["Relaxed AuCl₃: space group P2_1/c, 16 atoms in the primitive cell, 27.57 Å³ per atom, 4.57 g/cm³", "Neighbours: Au has 4 Cl (1 at 2.25, 1 at 2.26 and 2 at 2.34 Å) [AuCl₄ square, angles 85 to 92°]. Cl1 has 1 Au at 2.26 Å. Cl2 has 2 Au at 2.34 Å (95° apart). Cl3 has 1 Au at 2.25 Å. The shortest Au–Au distance is 3.45 Å.", "The strongest bonds, judged by their lengths, form separate Au₂Cl₆ groups, and the shortest contact between those is Cl–Cl at 3.46 Å.", "DFT ends in this structure both from the starting structure and from a learned potential's guess.", "Formation energy: −0.328 eV per atom, from fcc Au (space group Fm-3m) and Cl₂ molecules.", "Magnetism: no moments survive from a start with parallel spins.", "Band gap (PBEsol): 1.23 eV, indirect, from the zone-boundary point k = (0.5, 0, 0) to a point near k = (0.56, 0, −0.39). The least direct gap is 1.28 eV, at the zone-boundary point k = (0.5, 0, 0). Here k is in the reciprocal axes of the conventional cell."]}, "run_times": {"this_calculation": ["PBEsol single point, 2 runs (16 atoms, spin-polarised): 13 s (20 k-points) and 13 s (24 k-points) on 4 vCPUs (AMD EPYC).", "PBEsol relaxation, 3 runs (16 atoms): from 12 s (18 k-points, 4 steps) to 31 s (20 k-points, 11 steps) on 4 vCPUs (AMD EPYC), summing to 62 s.", "PBEsol relaxation (16 atoms, 96 k-points, 2 steps): 29 s on 16 vCPUs (Intel Xeon).", "PBEsol single point with band energies (16 atoms, 24 k-points, bands at 84 k-points): 9 s on 16 vCPUs (AMD EPYC).", "PBEsol single point with band energies, 2 runs (16 atoms, 24 k-points): 10 s (bands at 20 k-points) and 13 s (bands at 26 k-points) on 4 vCPUs (AMD EPYC).", "Together these used 18 vCPU-minutes."]}}